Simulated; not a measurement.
{"formula": "Ca6Ag5Al", "space_group": "Immm", "property": "plasma frequency and Fermi velocity", "method": {"name": "r²SCAN", "program": "The DFT code and BoltzTraP2 26.3.1", "known_error": "In our tests on 28 metals, its plasma frequencies missed the measured ones by 13% in the median and were mostly too high, most of all in the magnets Fe and FeSn, at 1.7 and 2.6 times the measured."}, "notes": ["BoltzTraP2 interpolated the bands from 6084 irreducible k-points. The sums over the Fermi surface are at 300 K, without spin–orbit coupling. The plasma frequency is Drude's, unscreened. All electrons are taken to have one mean free path λ, which isn't calculated. Correlations that make electrons heavier are left out."], "structure": {"cell": {"a": 5.201, "b": 7.399, "c": 15.694}, "sites": [["Ca", "4g", 0, 0.2489, 0], ["Ca", "8l", 0, 0.2499, 0.3323], ["Ag", "2b", 0, 0.5, 0.5], ["Ag", "4i", 0, 0, 0.1661], ["Ag", "4j", 0.5, 0, 0.3386], ["Al", "2c", 0.5, 0.5, 0]], "relaxed_in": "r²SCAN", "starting_structure": "a calculated one from the Alexandria database"}, "values": {"plasma_frequency_eV": 4.79, "rms_fermi_velocity_1e5_m_per_s": 6.11, "resistivity_times_mean_free_path_1e-16_ohm_m2": 14.2, "lowest_plasma_frequency_eV": 4.11, "highest_plasma_frequency_eV": 5.56, "resistivity_times_mean_free_path_along_best_axis_1e-16_ohm_m2": 11.0, "resistivity_times_mean_free_path_along_worst_axis_1e-16_ohm_m2": 19.0}, "ground_state": {"method": "r²SCAN", "program": "dft", "energy_above_hull_meV_per_atom": 43, "magnetic_order": "none"}, "notes_on_the_results": {"notes": ["The plasma frequency is 5.56 eV along b, 4.59 along a and 4.11 along c, with a root mean square of 4.79. On their own k-mesh, these sums have 0.59 states per eV and atom at the Fermi level.", "The resistivity times λ is 11.0 × 10⁻¹⁶ Ω m² along b, 15.0 along a and 19.0 along c, with a harmonic mean of 14.2."]}, "run_times": {"this_property": ["r²SCAN single point with band energies, 18 runs (12 atoms, 144 k-points): from 11 s (bands at 50 k-points) to 43 s (bands at 1,014 k-points) on 16 vCPUs (AMD EPYC), summing to 9.2 min.", "BoltzTraP2, band interpolation and Boltzmann transport, 5 runs (12 atoms): from 3 s (8 bands, 50 irreducible k-points) to 29 s (9 bands, 2,236 irreducible k-points) on 4 vCPUs (AMD EPYC), summing to 52 s.", "BoltzTraP2, band interpolation and Boltzmann transport (12 atoms, 9 bands, 6,084 irreducible k-points): 1.7 min on 32 vCPUs (AMD EPYC).", "Together these used 3.4 vCPU-hours."]}}